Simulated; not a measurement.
{"material": "amorphous Tb₀.₉Sc₀.₁O₁.₅ on 4H-SiC", "family": "amorphous insulators on GaN and silicon carbide", "design": {"channel": "4H-SiC", "host": "Tb", "guest": "Sc", "share": 0.1, "nitrogen": 0}, "what": "one periodic stack of amorphous Tb₀.₉Sc₀.₁O₁.₅ and 4H-SiC(0001), with two interfaces", "formula": "Sc4Tb34C120H24O69Si120", "method": "Quenched from the melt with the learned potential PET-MAD, and partly relaxed in r²SCAN (our DFT code) with the channel's inner planes held. The barriers use this stack's line-up, HSE06 edges for the channel, and dielectric-dependent PBE0 edges for the vibrating glass. The channel is two mirrored halves, whose backs are capped with hydrogen and face each other across a gap.", "check_against_measurements": {"summary": "Barriers for holes were compared with 18 photoemission values from three groups, mostly of simple oxides on GaN. A change of insulator within one group's values was 0.63 eV off, against 1.03 eV for predicting no change, but among the metal oxides alone it was hardly better than predicting no change. Barriers for electrons failed the same check (1.6 eV off, no better than no change), and oxynitrides, the interface's own dipole and the other properties are unchecked.", "properties": {"barrier for holes": {"bar": "missed, with an error in a change of 0.63 eV, where 0.5 was allowed and predicting no change gives 1.03", "least_change_taken_as_resolved": "0.65 eV"}}, "failed": {"barrier for electrons": "an error in a change of 1.63 eV, against a bar of 0.50 and 1.60 for predicting no change"}}, "known_limit": "Against 12 measured cases on GaN and SiC, ten of this method's conduction edges were within about 0.8 eV, as often high as low. MgO's was about 3 eV too low, and that of an oxide of Al and Ti 1.5 eV too high. So a change in the barrier for electrons between insulators was no better than predicting none. Where our DFT code holds a lanthanide's 4f shell in the core, it uses pslibrary's PAW files with an added f projector. That projector was set by agreement with VASP, so a repeat in VASP isn't wholly independent.", "caveats": ["The learned potential treated Tb as Y. DFT has Tb with its 4f shell in the core, so the edges leave out any 4f levels.", "By our own rule, a cell is partly crystallised if its cations' strongest Bragg peak is over half a perfect crystal's. Glassy ones have 0.15 to 0.4 of it, and some lie between.", "The hybrid's gaps of these glasses can miss those of real films by about 2 eV either way. Silica's is 9.9 eV against a measured 8.9 (Afanas'ev and Stesmans, 2000), and MgO's barriers on GaN are 2.3 eV for holes and 0.1 for electrons, against a measured 1.2 and 2.8 (Supardan and colleagues, 2019)."], "quench_ps": 13.8, "partly_crystallised": false, "strongest_bragg_peak_of_the_cations": 0.281, "barriers_ev": {"electrons": 0.193, "holes": 2.075}, "r2scan_gap_at_one_k_point_ev": 1.876, "largest_force_left_ev_angstrom": 0.332, "structure_from_learned_potential": {"lattice_angstrom": [[9.228, 5.328, 0.0], [-9.228, 5.328, 0.0], [0.0, 0.0, 46.019]], "sites_fractional": [["Si", 0.9961, 0.5004, 0.5941], ["Si", 0.1661, 0.832, 0.5985], ["Si", 0.0001, 0.9985, 0.598], ["Si", 0.1729, 0.3343, 0.5971], ["Si", 0.3308, 0.6647, 0.5968], ["Si", 0.3381, 0.1653, 0.5993], ["Si", 0.5041, 0.5058, 0.5952], ["Si", 0.6667, 0.8386, 0.5962], ["Si", 0.4929, 0.9949, 0.5969], ["Si", 0.6657, 0.3331, 0.5869], ["Si", 0.8316, 0.6707, 0.5955], ["Si", 0.8467, 0.173, 0.5957], ["C", 0.1654, 0.6668, 0.5823], ["C", 0.332, 0.9995, 0.5829], ["C", 0.1698, 0.1655, 0.5842], ["C", 0.3349, 0.5009, 0.5821], ["C", 0.4976, 0.8328, 0.5824], ["C", 0.4989, 0.3335, 0.582], ["C", 0.6682, 0.6723, 0.5814], ["C", 0.8364, 0.0021, 0.5821], ["C", 0.6683, 0.1649, 0.5836], ["C", 0.8308, 0.5024, 0.5807], ["C", 0.0011, 0.8337, 0.5829], ["C", 0.007, 0.3382, 0.5815], ["Si", 0.1671, 0.6672, 0.5413], ["Si", 0.332, 0.9993, 0.5417], ["Si", 0.167, 0.1658, 0.5421], ["Si", 0.3331, 0.5004, 0.5412], ["Si", 0.4989, 0.8327, 0.5413], ["Si", 0.4984, 0.3329, 0.5403], ["Si", 0.667, 0.6685, 0.5408], ["Si", 0.8345, 0.0001, 0.5412], ["Si", 0.6666, 0.165, 0.5406], ["Si", 0.8335, 0.5015, 0.5395], ["Si", 0.0006, 0.8342, 0.5416], ["Si", 0.0023, 0.3341, 0.5408], ["C", 0.1667, 0.5, 0.5272], ["C", 0.3333, 0.8333, 0.5272], ["C", 0.1667, 1.0, 0.5272], ["C", 0.3333, 0.3333, 0.5272], ["C", 0.5, 0.6667, 0.5272], ["C", 0.5, 0.1667, 0.5272], ["C", 0.6667, 0.5, 0.5272], ["C", 0.8333, 0.8333, 0.5272], ["C", 0.6667, 1.0, 0.5272], ["C", 0.8333, 0.3333, 0.5272], ["C", 0.0, 0.6667, 0.5272], ["C", 0.0, 0.1667, 0.5272], ["Si", 0.1667, 0.5, 0.4861], ["Si", 0.3333, 0.8333, 0.4861], ["Si", 0.1667, 1.0, 0.4861], ["Si", 0.3333, 0.3333, 0.4861], ["Si", 0.5, 0.6667, 0.4861], ["Si", 0.5, 0.1667, 0.4861], ["Si", 0.6667, 0.5, 0.4861], ["Si", 0.8333, 0.8333, 0.4861], ["Si", 0.6667, 1.0, 0.4861], ["Si", 0.8333, 0.3333, 0.4861], ["Si", 0.0, 0.6667, 0.4861], ["Si", 0.0, 0.1667, 0.4861], ["C", 0.1667, 0.6667, 0.4724], ["C", 0.3333, 0.0, 0.4724], ["C", 0.1667, 0.1667, 0.4724], ["C", 0.3333, 0.5, 0.4724], ["C", 0.5, 0.8333, 0.4724], ["C", 0.5, 0.3333, 0.4724], ["C", 0.6667, 0.6667, 0.4724], ["C", 0.8333, 0.0, 0.4724], ["C", 0.6667, 0.1667, 0.4724], ["C", 0.8333, 0.5, 0.4724], ["C", 0.0, 0.8333, 0.4724], ["C", 0.0, 0.3333, 0.4724], ["Si", 0.1667, 0.6667, 0.4313], ["Si", 0.3333, 0.0, 0.4313], ["Si", 0.1667, 0.1667, 0.4313], ["Si", 0.3333, 0.5, 0.4313], ["Si", 0.5, 0.8333, 0.4313], ["Si", 0.5, 0.3333, 0.4313], ["Si", 0.6667, 0.6667, 0.4313], ["Si", 0.8333, 0.0, 0.4313], ["Si", 0.6667, 0.1667, 0.4313], ["Si", 0.8333, 0.5, 0.4313], ["Si", 0.0, 0.8333, 0.4313], ["Si", 0.0, 0.3333, 0.4313], ["C", 1.0, 0.5, 0.4178], ["C", 0.1667, 0.8333, 0.4178], ["C", 0.0, 0.0, 0.4178], ["C", 0.1667, 0.3333, 0.4178], ["C", 0.3333, 0.6667, 0.4178], ["C", 0.3333, 0.1667, 0.4178], ["C", 0.5, 0.5, 0.4178], ["C", 0.6667, 0.8333, 0.4178], ["C", 0.5, 1.0, 0.4178], ["C", 0.6667, 0.3333, 0.4178], ["C", 0.8333, 0.6667, 0.4178], ["C", 0.8333, 0.1667, 0.4178], ["Si", 1.0, 0.5, 0.3766], ["Si", 0.1667, 0.8333, 0.3766], ["Si", 0.0, 0.0, 0.3766], ["Si", 0.1667, 0.3333, 0.3766], ["Si", 0.3333, 0.6667, 0.3766], ["Si", 0.3333, 0.1667, 0.3766], ["Si", 0.5, 0.5, 0.3766], ["Si", 0.6667, 0.8333, 0.3766], ["Si", 0.5, 1.0, 0.3766], ["Si", 0.6667, 0.3333, 0.3766], ["Si", 0.8333, 0.6667, 0.3766], ["Si", 0.8333, 0.1667, 0.3766], ["C", 0.1667, 0.6667, 0.3629], ["C", 0.3333, 0.0, 0.3629], ["C", 0.1667, 0.1667, 0.3629], ["C", 0.3333, 0.5, 0.3629], ["C", 0.5, 0.8333, 0.3629], ["C", 0.5, 0.3333, 0.3629], ["C", 0.6667, 0.6667, 0.3629], ["C", 0.8333, 0.0, 0.3629], ["C", 0.6667, 0.1667, 0.3629], ["C", 0.8333, 0.5, 0.3629], ["C", 0.0, 0.8333, 0.3629], ["C", 0.0, 0.3333, 0.3629], ["H", 0.1667, 0.6667, 0.3397], ["H", 0.3333, 0.0, 0.3397], ["H", 0.1667, 0.1667, 0.3397], ["H", 0.3333, 0.5, 0.3397], ["H", 0.5, 0.8333, 0.3397], ["H", 0.5, 0.3333, 0.3397], ["H", 0.6667, 0.6667, 0.3397], ["H", 0.8333, 0.0, 0.3397], ["H", 0.6667, 0.1667, 0.3397], ["H", 0.8333, 0.5, 0.3397], ["H", 0.0, 0.8333, 0.3397], ["H", 0.0, 0.3333, 0.3397], ["Si", 0.0054, 0.5071, 0.0001], ["Si", 0.1713, 0.8402, 0.9985], ["Si", 0.9998, 0.0022, 0.0005], ["Si", 0.1697, 0.3415, 0.9998], ["Si", 0.333, 0.6709, 0.0005], ["Si", 0.3276, 0.17, 0.0007], ["Si", 0.5003, 0.4996, 0.0001], ["Si", 0.6665, 0.8373, 0.9989], ["Si", 0.5026, 0.0021, 0.9997], ["Si", 0.6557, 0.3261, 1.0], ["Si", 0.8339, 0.67, 0.9991], ["Si", 0.8371, 0.1766, 0.001], ["C", 0.1682, 0.6728, 0.0138], ["C", 0.3359, 0.0046, 0.0131], ["C", 0.163, 0.1703, 0.0142], ["C", 0.336, 0.5052, 0.0138], ["C", 0.5012, 0.8357, 0.0134], ["C", 0.4967, 0.3335, 0.0144], ["C", 0.6682, 0.6709, 0.0127], ["C", 0.8324, 0.0034, 0.013], ["C", 0.6663, 0.1677, 0.0142], ["C", 0.8301, 0.4988, 0.0116], ["C", 0.0014, 0.835, 0.0129], ["C", 0.0036, 0.3407, 0.014], ["Si", 0.1669, 0.6678, 0.0547], ["Si", 0.3338, 0.0006, 0.0544], ["Si", 0.1659, 0.1674, 0.0549], ["Si", 0.3337, 0.5007, 0.0547], ["Si", 0.5004, 0.8337, 0.0546], ["Si", 0.4994, 0.3332, 0.055], ["Si", 0.6671, 0.6678, 0.0543], ["Si", 0.8329, 0.0003, 0.0545], ["Si", 0.6662, 0.1667, 0.0549], ["Si", 0.8325, 0.4996, 0.054], ["Si", 0.0004, 0.8334, 0.0543], ["Si", 0.0009, 0.3348, 0.0548], ["C", 0.1667, 0.5, 0.0683], ["C", 0.3333, 0.8333, 0.0683], ["C", 0.1667, 1.0, 0.0683], ["C", 0.3333, 0.3333, 0.0683], ["C", 0.5, 0.6667, 0.0683], ["C", 0.5, 0.1667, 0.0683], ["C", 0.6667, 0.5, 0.0683], ["C", 0.8333, 0.8333, 0.0683], ["C", 0.6667, 1.0, 0.0683], ["C", 0.8333, 0.3333, 0.0683], ["C", 0.0, 0.6667, 0.0683], ["C", 0.0, 0.1667, 0.0683], ["Si", 0.1667, 0.5, 0.1094], ["Si", 0.3333, 0.8333, 0.1094], ["Si", 0.1667, 1.0, 0.1094], ["Si", 0.3333, 0.3333, 0.1094], ["Si", 0.5, 0.6667, 0.1094], ["Si", 0.5, 0.1667, 0.1094], ["Si", 0.6667, 0.5, 0.1094], ["Si", 0.8333, 0.8333, 0.1094], ["Si", 0.6667, 1.0, 0.1094], ["Si", 0.8333, 0.3333, 0.1094], ["Si", 0.0, 0.6667, 0.1094], ["Si", 0.0, 0.1667, 0.1094], ["C", 0.1667, 0.6667, 0.1231], ["C", 0.3333, 0.0, 0.1231], ["C", 0.1667, 0.1667, 0.1231], ["C", 0.3333, 0.5, 0.1231], ["C", 0.5, 0.8333, 0.1231], ["C", 0.5, 0.3333, 0.1231], ["C", 0.6667, 0.6667, 0.1231], ["C", 0.8333, 0.0, 0.1231], ["C", 0.6667, 0.1667, 0.1231], ["C", 0.8333, 0.5, 0.1231], ["C", 0.0, 0.8333, 0.1231], ["C", 0.0, 0.3333, 0.1231], ["Si", 0.1667, 0.6667, 0.1642], ["Si", 0.3333, 0.0, 0.1642], ["Si", 0.1667, 0.1667, 0.1642], ["Si", 0.3333, 0.5, 0.1642], ["Si", 0.5, 0.8333, 0.1642], ["Si", 0.5, 0.3333, 0.1642], ["Si", 0.6667, 0.6667, 0.1642], ["Si", 0.8333, 0.0, 0.1642], ["Si", 0.6667, 0.1667, 0.1642], ["Si", 0.8333, 0.5, 0.1642], ["Si", 0.0, 0.8333, 0.1642], ["Si", 0.0, 0.3333, 0.1642], ["C", 1.0, 0.5, 0.1777], ["C", 0.1667, 0.8333, 0.1777], ["C", 0.0, 0.0, 0.1777], ["C", 0.1667, 0.3333, 0.1777], ["C", 0.3333, 0.6667, 0.1777], ["C", 0.3333, 0.1667, 0.1777], ["C", 0.5, 0.5, 0.1777], ["C", 0.6667, 0.8333, 0.1777], ["C", 0.5, 1.0, 0.1777], ["C", 0.6667, 0.3333, 0.1777], ["C", 0.8333, 0.6667, 0.1777], ["C", 0.8333, 0.1667, 0.1777], ["Si", 1.0, 0.5, 0.2189], ["Si", 0.1667, 0.8333, 0.2189], ["Si", 0.0, 0.0, 0.2189], ["Si", 0.1667, 0.3333, 0.2189], ["Si", 0.3333, 0.6667, 0.2189], ["Si", 0.3333, 0.1667, 0.2189], ["Si", 0.5, 0.5, 0.2189], ["Si", 0.6667, 0.8333, 0.2189], ["Si", 0.5, 1.0, 0.2189], ["Si", 0.6667, 0.3333, 0.2189], ["Si", 0.8333, 0.6667, 0.2189], ["Si", 0.8333, 0.1667, 0.2189], ["C", 0.1667, 0.6667, 0.2326], ["C", 0.3333, 0.0, 0.2326], ["C", 0.1667, 0.1667, 0.2326], ["C", 0.3333, 0.5, 0.2326], ["C", 0.5, 0.8333, 0.2326], ["C", 0.5, 0.3333, 0.2326], ["C", 0.6667, 0.6667, 0.2326], ["C", 0.8333, 0.0, 0.2326], ["C", 0.6667, 0.1667, 0.2326], ["C", 0.8333, 0.5, 0.2326], ["C", 0.0, 0.8333, 0.2326], ["C", 0.0, 0.3333, 0.2326], ["H", 0.1667, 0.6667, 0.2558], ["H", 0.3333, 0.0, 0.2558], ["H", 0.1667, 0.1667, 0.2558], ["H", 0.3333, 0.5, 0.2558], ["H", 0.5, 0.8333, 0.2558], ["H", 0.5, 0.3333, 0.2558], ["H", 0.6667, 0.6667, 0.2558], ["H", 0.8333, 0.0, 0.2558], ["H", 0.6667, 0.1667, 0.2558], ["H", 0.8333, 0.5, 0.2558], ["H", 0.0, 0.8333, 0.2558], ["H", 0.0, 0.3333, 0.2558], ["O", 0.6009, 0.4544, 0.6818], ["Tb", 0.1158, 0.4761, 0.6572], ["Tb", 0.6528, 0.9114, 0.7219], ["Tb", 0.6888, 0.0626, 0.6574], ["O", 0.0644, 0.3196, 0.6917], ["Tb", 0.4455, 0.8257, 0.7979], ["O", 0.1758, 0.3531, 0.9646], ["O", 0.9673, 0.5597, 0.904], ["O", 0.6042, 0.4557, 0.7927], ["O", 0.7667, 0.1348, 0.7448], ["O", 0.2412, 0.8187, 0.7882], ["O", 0.7808, 0.4494, 0.7309], ["O", 0.9541, 0.7002, 0.7618], ["O", 0.8705, 0.188, 0.6303], ["Tb", 0.5382, 0.3423, 0.835], ["O", 0.2707, 0.1549, 0.9083], ["O", 0.6689, 0.854, 0.6315], ["O", 0.8205, 0.0112, 0.686], ["Tb", 0.8137, 0.5071, 0.6626], ["Tb", 0.0434, 0.5754, 0.7862], ["O", 0.9912, 0.5286, 0.6875], ["O", 0.3899, 0.0985, 0.8462], ["O", 0.3315, 0.6778, 0.9647], ["O", 0.4119, 0.44, 0.8476], ["Tb", 0.201, 0.6378, 0.8601], ["O", 0.6083, 0.7161, 0.6925], ["Tb", 0.8047, 0.8179, 0.6627], ["Tb", 0.2837, 0.2494, 0.7323], ["O", 0.74, 0.7228, 0.8446], ["O", 0.6429, 0.1545, 0.9081], ["O", 0.9961, 0.997, 0.9649], ["O", 0.3095, 0.1702, 0.9657], ["Tb", 0.319, 0.8265, 0.6666], ["O", 0.4611, 0.2006, 0.7291], ["O", 0.0161, 0.5248, 0.9642], ["O", 0.5333, 0.069, 0.7858], ["Tb", 0.4833, 0.2196, 0.6775], ["Tb", 0.5275, 0.6573, 0.8653], ["O", 0.222, 0.0641, 0.7678], ["O", 0.9801, 0.18, 0.8105], ["O", 0.3663, 0.1743, 0.6339], ["Tb", 0.1845, 0.9629, 0.8111], ["O", 0.0833, 0.0716, 0.7157], ["Tb", 0.7744, 0.137, 0.7928], ["Sc", 0.3017, 0.6038, 0.7297], ["O", 0.0678, 0.3939, 0.866], ["O", 0.4052, 0.4916, 0.7338], ["Tb", 0.8847, 0.6631, 0.8692], ["Tb", 0.665, 0.5868, 0.7218], ["Tb", 0.4212, 0.1082, 0.9356], ["Tb", 0.8855, 0.3163, 0.7139], ["Tb", 0.9928, 0.9188, 0.7496], ["O", 0.1731, 0.8288, 0.6335], ["Tb", 0.7373, 0.7098, 0.7936], ["Tb", 0.6438, 0.3106, 0.7641], ["Tb", 0.5075, 0.0085, 0.8682], ["O", 0.6632, 0.8415, 0.9618], ["Tb", 0.8831, 0.9849, 0.8375], ["O", 0.3142, 0.2806, 0.6856], ["Tb", 0.4311, 0.5161, 0.6698], ["O", 0.7338, 0.1049, 0.8498], ["O", 0.092, 0.7611, 0.8468], ["O", 0.6478, 0.6831, 0.9058], ["O", 0.8422, 0.196, 0.9658], ["O", 0.954, 0.8926, 0.8014], ["O", 0.8256, 0.6678, 0.6308], ["O", 0.4408, 0.7958, 0.7496], ["O", 0.679, 0.8848, 0.8042], ["O", 0.7462, 0.7944, 0.7492], ["O", 0.32, 0.6563, 0.6324], ["Sc", 0.7109, 0.057, 0.9388], ["O", 0.3181, 0.916, 0.9013], ["O", 0.5157, 0.5099, 0.6296], ["O", 0.0932, 0.5258, 0.7442], ["O", 0.7317, 0.4195, 0.8613], ["O", 0.1864, 0.8489, 0.963], ["O", 0.3347, 0.6347, 0.9009], ["O", 0.9919, 0.9899, 0.6337], ["O", 0.5166, 0.0051, 0.9638], ["O", 0.4381, 0.7971, 0.8485], ["O", 0.3006, 0.6243, 0.6875], ["Tb", 0.085, 0.1529, 0.6705], ["O", 0.5032, 0.4947, 0.9651], ["Tb", 0.8398, 0.299, 0.8754], ["Tb", 0.3603, 0.9674, 0.7442], ["O", 0.5084, 0.9784, 0.6944], ["O", 0.8343, 0.6688, 0.9627], ["O", 0.9644, 0.4934, 0.6287], ["O", 0.8734, 0.7076, 0.6967], ["Tb", 0.1908, 0.7015, 0.9318], ["Sc", 0.1917, 0.0013, 0.8795], ["Sc", 0.0057, 0.6539, 0.7204], ["O", 0.8738, 0.0568, 0.9166], ["O", 0.4882, 0.9886, 0.6325], ["O", 0.6348, 0.3075, 0.9642], ["O", 0.9914, 0.8601, 0.8961], ["Tb", 0.8225, 0.4776, 0.9428], ["O", 0.1807, 0.3372, 0.633], ["Tb", 0.4705, 0.63, 0.9376], ["O", 0.1189, 0.0853, 0.8478], ["Tb", 0.1198, 0.1794, 0.9364], ["Tb", 0.845, 0.8429, 0.9306], ["Tb", 0.1698, 0.334, 0.8331], ["O", 0.2111, 0.5561, 0.8165], ["O", 0.8338, 0.3667, 0.7932], ["O", 0.7198, 0.2711, 0.6752], ["O", 0.2017, 0.8279, 0.7127]]}, "structure_after_r2scan": {"lattice_angstrom": [[9.228, 5.328, 0.0], [-9.228, 5.328, 0.0], [0.0, 0.0, 46.019]], "sites_fractional": [["Si", 0.9951, 0.4987, 0.5941], ["Si", 0.1654, 0.8303, 0.598], ["Si", 0.995, 0.9918, 0.5985], ["Si", 0.1749, 0.3295, 0.5968], ["Si", 0.3268, 0.6579, 0.5952], ["Si", 0.3392, 0.1657, 0.5991], ["Si", 0.5063, 0.5083, 0.5959], ["Si", 0.6643, 0.8359, 0.5948], ["Si", 0.4911, 0.9916, 0.5968], ["Si", 0.6647, 0.3311, 0.5873], ["Si", 0.8316, 0.6646, 0.5953], ["Si", 0.8447, 0.1708, 0.5961], ["C", 0.1635, 0.6647, 0.5818], ["C", 0.3318, 0.9987, 0.5829], ["C", 0.1671, 0.16, 0.5842], ["C", 0.3355, 0.4968, 0.5817], ["C", 0.4945, 0.8292, 0.5819], ["C", 0.4995, 0.3351, 0.5823], ["C", 0.6695, 0.671, 0.5813], ["C", 0.8346, 0.0008, 0.582], ["C", 0.6666, 0.1625, 0.5839], ["C", 0.8303, 0.4984, 0.5801], ["C", 0.9997, 0.83, 0.5829], ["C", 0.0072, 0.336, 0.5822], ["Si", 0.1664, 0.6667, 0.5411], ["Si", 0.332, 0.9991, 0.5418], ["Si", 0.1664, 0.1644, 0.5422], ["Si", 0.3335, 0.4995, 0.541], ["Si", 0.498, 0.8321, 0.5411], ["Si", 0.4988, 0.3337, 0.5404], ["Si", 0.6672, 0.6681, 0.5408], ["Si", 0.8346, 0.0002, 0.5413], ["Si", 0.6664, 0.1649, 0.5405], ["Si", 0.8333, 0.5007, 0.5394], ["Si", 0.0003, 0.8335, 0.5417], ["Si", 0.0027, 0.3338, 0.5411], ["C", 0.1667, 0.5, 0.5272], ["C", 0.3333, 0.8333, 0.5272], ["C", 0.1667, 1.0, 0.5272], ["C", 0.3333, 0.3333, 0.5272], ["C", 0.5, 0.6667, 0.5272], ["C", 0.5, 0.1667, 0.5272], ["C", 0.6667, 0.5, 0.5272], ["C", 0.8333, 0.8333, 0.5272], ["C", 0.6667, 1.0, 0.5272], ["C", 0.8333, 0.3333, 0.5272], ["C", 0.0, 0.6667, 0.5272], ["C", 0.0, 0.1667, 0.5272], ["Si", 0.1667, 0.5, 0.4861], ["Si", 0.3333, 0.8333, 0.4861], ["Si", 0.1667, 1.0, 0.4861], ["Si", 0.3333, 0.3333, 0.4861], ["Si", 0.5, 0.6667, 0.4861], ["Si", 0.5, 0.1667, 0.4861], ["Si", 0.6667, 0.5, 0.4861], ["Si", 0.8333, 0.8333, 0.4861], ["Si", 0.6667, 1.0, 0.4861], ["Si", 0.8333, 0.3333, 0.4861], ["Si", 0.0, 0.6667, 0.4861], ["Si", 0.0, 0.1667, 0.4861], ["C", 0.1667, 0.6667, 0.4724], ["C", 0.3333, 0.0, 0.4724], ["C", 0.1667, 0.1667, 0.4724], ["C", 0.3333, 0.5, 0.4724], ["C", 0.5, 0.8333, 0.4724], ["C", 0.5, 0.3333, 0.4724], ["C", 0.6667, 0.6667, 0.4724], ["C", 0.8333, 0.0, 0.4724], ["C", 0.6667, 0.1667, 0.4724], ["C", 0.8333, 0.5, 0.4724], ["C", 0.0, 0.8333, 0.4724], ["C", 0.0, 0.3333, 0.4724], ["Si", 0.1667, 0.6667, 0.4313], ["Si", 0.3333, 0.0, 0.4313], ["Si", 0.1667, 0.1667, 0.4313], ["Si", 0.3333, 0.5, 0.4313], ["Si", 0.5, 0.8333, 0.4313], ["Si", 0.5, 0.3333, 0.4313], ["Si", 0.6667, 0.6667, 0.4313], ["Si", 0.8333, 0.0, 0.4313], ["Si", 0.6667, 0.1667, 0.4313], ["Si", 0.8333, 0.5, 0.4313], ["Si", 0.0, 0.8333, 0.4313], ["Si", 0.0, 0.3333, 0.4313], ["C", 1.0, 0.5, 0.4178], ["C", 0.1667, 0.8333, 0.4178], ["C", 0.0, 0.0, 0.4178], ["C", 0.1667, 0.3333, 0.4178], ["C", 0.3333, 0.6667, 0.4178], ["C", 0.3333, 0.1667, 0.4178], ["C", 0.5, 0.5, 0.4178], ["C", 0.6667, 0.8333, 0.4178], ["C", 0.5, 1.0, 0.4178], ["C", 0.6667, 0.3333, 0.4178], ["C", 0.8333, 0.6667, 0.4178], ["C", 0.8333, 0.1667, 0.4178], ["Si", 1.0, 0.5, 0.3766], ["Si", 0.1667, 0.8333, 0.3766], ["Si", 0.0, 0.0, 0.3766], ["Si", 0.1667, 0.3333, 0.3766], ["Si", 0.3333, 0.6667, 0.3766], ["Si", 0.3333, 0.1667, 0.3766], ["Si", 0.5, 0.5, 0.3766], ["Si", 0.6667, 0.8333, 0.3766], ["Si", 0.5, 1.0, 0.3766], ["Si", 0.6667, 0.3333, 0.3766], ["Si", 0.8333, 0.6667, 0.3766], ["Si", 0.8333, 0.1667, 0.3766], ["C", 0.1667, 0.6667, 0.3629], ["C", 0.3333, 0.0, 0.3629], ["C", 0.1667, 0.1667, 0.3629], ["C", 0.3333, 0.5, 0.3629], ["C", 0.5, 0.8333, 0.3629], ["C", 0.5, 0.3333, 0.3629], ["C", 0.6667, 0.6667, 0.3629], ["C", 0.8333, 0.0, 0.3629], ["C", 0.6667, 0.1667, 0.3629], ["C", 0.8333, 0.5, 0.3629], ["C", 0.0, 0.8333, 0.3629], ["C", 0.0, 0.3333, 0.3629], ["H", 0.1667, 0.6667, 0.3397], ["H", 0.3333, 0.0, 0.3397], ["H", 0.1667, 0.1667, 0.3397], ["H", 0.3333, 0.5, 0.3397], ["H", 0.5, 0.8333, 0.3397], ["H", 0.5, 0.3333, 0.3397], ["H", 0.6667, 0.6667, 0.3397], ["H", 0.8333, 0.0, 0.3397], ["H", 0.6667, 0.1667, 0.3397], ["H", 0.8333, 0.5, 0.3397], ["H", 0.0, 0.8333, 0.3397], ["H", 0.0, 0.3333, 0.3397], ["Si", 0.004, 0.5054, 0.0004], ["Si", 0.1738, 0.841, 0.9982], ["Si", 0.9992, 0.0014, 0.9994], ["Si", 0.1702, 0.3421, 0.9999], ["Si", 0.3346, 0.6699, 0.0006], ["Si", 0.328, 0.1709, 0.0004], ["Si", 0.5014, 0.4987, 0.9996], ["Si", 0.6667, 0.8353, 0.9988], ["Si", 0.5035, 0.0009, 0.001], ["Si", 0.6559, 0.3245, 0.9998], ["Si", 0.8343, 0.6698, 0.998], ["Si", 0.8372, 0.1755, 0.0007], ["C", 0.1688, 0.6722, 0.0134], ["C", 0.3365, 0.0052, 0.0132], ["C", 0.1623, 0.1694, 0.0137], ["C", 0.3372, 0.5043, 0.0138], ["C", 0.502, 0.8342, 0.0138], ["C", 0.4972, 0.3331, 0.0142], ["C", 0.6692, 0.6699, 0.0123], ["C", 0.8328, 0.0025, 0.0126], ["C", 0.6677, 0.1675, 0.0145], ["C", 0.8299, 0.4991, 0.0115], ["C", 0.0023, 0.8349, 0.0119], ["C", 0.0032, 0.3397, 0.014], ["Si", 0.1671, 0.6678, 0.0545], ["Si", 0.3338, 0.0008, 0.0544], ["Si", 0.1655, 0.1671, 0.0546], ["Si", 0.334, 0.5006, 0.0546], ["Si", 0.5007, 0.8332, 0.0548], ["Si", 0.4993, 0.333, 0.0548], ["Si", 0.6673, 0.6675, 0.0541], ["Si", 0.8329, 0.0001, 0.0543], ["Si", 0.6667, 0.1668, 0.055], ["Si", 0.8322, 0.4997, 0.0539], ["Si", 0.0005, 0.8333, 0.0539], ["Si", 0.0008, 0.3344, 0.0548], ["C", 0.1667, 0.5, 0.0683], ["C", 0.3333, 0.8333, 0.0683], ["C", 0.1667, 1.0, 0.0683], ["C", 0.3333, 0.3333, 0.0683], ["C", 0.5, 0.6667, 0.0683], ["C", 0.5, 0.1667, 0.0683], ["C", 0.6667, 0.5, 0.0683], ["C", 0.8333, 0.8333, 0.0683], ["C", 0.6667, 1.0, 0.0683], ["C", 0.8333, 0.3333, 0.0683], ["C", 0.0, 0.6667, 0.0683], ["C", 0.0, 0.1667, 0.0683], ["Si", 0.1667, 0.5, 0.1094], ["Si", 0.3333, 0.8333, 0.1094], ["Si", 0.1667, 1.0, 0.1094], ["Si", 0.3333, 0.3333, 0.1094], ["Si", 0.5, 0.6667, 0.1094], ["Si", 0.5, 0.1667, 0.1094], ["Si", 0.6667, 0.5, 0.1094], ["Si", 0.8333, 0.8333, 0.1094], ["Si", 0.6667, 1.0, 0.1094], ["Si", 0.8333, 0.3333, 0.1094], ["Si", 0.0, 0.6667, 0.1094], ["Si", 0.0, 0.1667, 0.1094], ["C", 0.1667, 0.6667, 0.1231], ["C", 0.3333, 0.0, 0.1231], ["C", 0.1667, 0.1667, 0.1231], ["C", 0.3333, 0.5, 0.1231], ["C", 0.5, 0.8333, 0.1231], ["C", 0.5, 0.3333, 0.1231], ["C", 0.6667, 0.6667, 0.1231], ["C", 0.8333, 0.0, 0.1231], ["C", 0.6667, 0.1667, 0.1231], ["C", 0.8333, 0.5, 0.1231], ["C", 0.0, 0.8333, 0.1231], ["C", 0.0, 0.3333, 0.1231], ["Si", 0.1667, 0.6667, 0.1642], ["Si", 0.3333, 0.0, 0.1642], ["Si", 0.1667, 0.1667, 0.1642], ["Si", 0.3333, 0.5, 0.1642], ["Si", 0.5, 0.8333, 0.1642], ["Si", 0.5, 0.3333, 0.1642], ["Si", 0.6667, 0.6667, 0.1642], ["Si", 0.8333, 0.0, 0.1642], ["Si", 0.6667, 0.1667, 0.1642], ["Si", 0.8333, 0.5, 0.1642], ["Si", 0.0, 0.8333, 0.1642], ["Si", 0.0, 0.3333, 0.1642], ["C", 1.0, 0.5, 0.1777], ["C", 0.1667, 0.8333, 0.1777], ["C", 0.0, 0.0, 0.1777], ["C", 0.1667, 0.3333, 0.1777], ["C", 0.3333, 0.6667, 0.1777], ["C", 0.3333, 0.1667, 0.1777], ["C", 0.5, 0.5, 0.1777], ["C", 0.6667, 0.8333, 0.1777], ["C", 0.5, 1.0, 0.1777], ["C", 0.6667, 0.3333, 0.1777], ["C", 0.8333, 0.6667, 0.1777], ["C", 0.8333, 0.1667, 0.1777], ["Si", 1.0, 0.5, 0.2189], ["Si", 0.1667, 0.8333, 0.2189], ["Si", 0.0, 0.0, 0.2189], ["Si", 0.1667, 0.3333, 0.2189], ["Si", 0.3333, 0.6667, 0.2189], ["Si", 0.3333, 0.1667, 0.2189], ["Si", 0.5, 0.5, 0.2189], ["Si", 0.6667, 0.8333, 0.2189], ["Si", 0.5, 1.0, 0.2189], ["Si", 0.6667, 0.3333, 0.2189], ["Si", 0.8333, 0.6667, 0.2189], ["Si", 0.8333, 0.1667, 0.2189], ["C", 0.1667, 0.6667, 0.2326], ["C", 0.3333, 0.0, 0.2326], ["C", 0.1667, 0.1667, 0.2326], ["C", 0.3333, 0.5, 0.2326], ["C", 0.5, 0.8333, 0.2326], ["C", 0.5, 0.3333, 0.2326], ["C", 0.6667, 0.6667, 0.2326], ["C", 0.8333, 0.0, 0.2326], ["C", 0.6667, 0.1667, 0.2326], ["C", 0.8333, 0.5, 0.2326], ["C", 0.0, 0.8333, 0.2326], ["C", 0.0, 0.3333, 0.2326], ["H", 0.1667, 0.6667, 0.2558], ["H", 0.3333, 0.0, 0.2558], ["H", 0.1667, 0.1667, 0.2558], ["H", 0.3333, 0.5, 0.2558], ["H", 0.5, 0.8333, 0.2558], ["H", 0.5, 0.3333, 0.2558], ["H", 0.6667, 0.6667, 0.2558], ["H", 0.8333, 0.0, 0.2558], ["H", 0.6667, 0.1667, 0.2558], ["H", 0.8333, 0.5, 0.2558], ["H", 0.0, 0.8333, 0.2558], ["H", 0.0, 0.3333, 0.2558], ["O", 0.5668, 0.3996, 0.6812], ["Tb", 0.0793, 0.4239, 0.6563], ["Tb", 0.6278, 0.8593, 0.7233], ["Tb", 0.6832, 0.0371, 0.6579], ["O", 0.0277, 0.2667, 0.6904], ["Tb", 0.4033, 0.7444, 0.7977], ["O", 0.1772, 0.3582, 0.9646], ["O", 0.9794, 0.5484, 0.9047], ["O", 0.5723, 0.3943, 0.7939], ["O", 0.7203, 0.0831, 0.7474], ["O", 0.2094, 0.7579, 0.7859], ["O", 0.7466, 0.3947, 0.7322], ["O", 0.8972, 0.6235, 0.7668], ["O", 0.8647, 0.1859, 0.6311], ["Tb", 0.5372, 0.3215, 0.8397], ["O", 0.254, 0.1381, 0.9087], ["O", 0.6578, 0.8469, 0.63], ["O", 0.7883, 0.9513, 0.6863], ["Tb", 0.7926, 0.4713, 0.6633], ["Tb", 0.0127, 0.5228, 0.7907], ["O", 0.968, 0.4886, 0.6894], ["O", 0.3799, 0.0707, 0.8486], ["O", 0.3374, 0.6775, 0.9649], ["O", 0.4008, 0.4154, 0.8501], ["Tb", 0.1773, 0.5729, 0.8621], ["O", 0.5625, 0.6566, 0.6931], ["Tb", 0.7402, 0.7491, 0.6606], ["Tb", 0.2613, 0.1966, 0.7356], ["O", 0.7159, 0.6276, 0.8426], ["O", 0.6124, 0.0981, 0.9087], ["O", 0.9918, 0.9958, 0.9634], ["O", 0.3073, 0.1706, 0.9654], ["Tb", 0.3096, 0.7852, 0.6619], ["O", 0.4382, 0.1466, 0.7304], ["O", 0.0107, 0.5195, 0.9646], ["O", 0.4908, 0.9911, 0.7901], ["Tb", 0.4609, 0.1616, 0.6786], ["Tb", 0.5343, 0.647, 0.8584], ["O", 0.2109, 0.0215, 0.7707], ["O", 0.9537, 0.1215, 0.812], ["O", 0.3758, 0.1845, 0.6335], ["Tb", 0.1883, 0.9197, 0.8117], ["O", 0.0376, 0.0442, 0.7243], ["Tb", 0.7385, 0.0712, 0.7972], ["Sc", 0.265, 0.5431, 0.7281], ["O", 0.0548, 0.3321, 0.8664], ["O", 0.3696, 0.4347, 0.7342], ["Tb", 0.8792, 0.6105, 0.8683], ["Tb", 0.6254, 0.5311, 0.7224], ["Tb", 0.3933, 0.0705, 0.9375], ["Tb", 0.8616, 0.2711, 0.7171], ["Tb", 0.9843, 0.8656, 0.752], ["O", 0.1733, 0.8255, 0.6331], ["Tb", 0.7254, 0.6455, 0.7933], ["Tb", 0.6156, 0.2484, 0.7661], ["Tb", 0.483, 0.9627, 0.8691], ["O", 0.6651, 0.8376, 0.9613], ["Tb", 0.8847, 0.9318, 0.8394], ["O", 0.2765, 0.2045, 0.688], ["Tb", 0.387, 0.4385, 0.6676], ["O", 0.7103, 0.043, 0.8511], ["O", 0.0517, 0.6586, 0.8393], ["O", 0.6409, 0.7059, 0.9021], ["O", 0.8415, 0.1907, 0.9652], ["O", 0.9475, 0.8409, 0.804], ["O", 0.8189, 0.6424, 0.6303], ["O", 0.4061, 0.7352, 0.7474], ["O", 0.6408, 0.7999, 0.8113], ["O", 0.7212, 0.7457, 0.7501], ["O", 0.3059, 0.6351, 0.6303], ["Sc", 0.6983, 0.0376, 0.9415], ["O", 0.2898, 0.8906, 0.9013], ["O", 0.5242, 0.5294, 0.6308], ["O", 0.0587, 0.4741, 0.7453], ["O", 0.7241, 0.3649, 0.8677], ["O", 0.197, 0.8562, 0.9625], ["O", 0.3084, 0.6103, 0.9036], ["O", 0.9729, 0.9696, 0.6336], ["O", 0.5165, 0.9989, 0.9654], ["O", 0.3979, 0.7521, 0.8479], ["O", 0.2671, 0.5711, 0.686], ["Tb", 0.0431, 0.0858, 0.6764], ["O", 0.5077, 0.494, 0.9646], ["Tb", 0.8242, 0.223, 0.8794], ["Tb", 0.3365, 0.9116, 0.7453], ["O", 0.4757, 0.9342, 0.694], ["O", 0.8354, 0.6691, 0.961], ["O", 0.9601, 0.49, 0.6287], ["O", 0.8314, 0.6493, 0.6967], ["Tb", 0.1841, 0.6838, 0.9324], ["Sc", 0.1894, 0.9929, 0.8795], ["Sc", 0.96, 0.595, 0.724], ["O", 0.871, 0.0619, 0.9142], ["O", 0.4837, 0.9805, 0.6328], ["O", 0.6358, 0.3022, 0.9643], ["O", 0.966, 0.8422, 0.8863], ["Tb", 0.8182, 0.4708, 0.9423], ["O", 0.1918, 0.3281, 0.6326], ["Tb", 0.469, 0.625, 0.9365], ["O", 0.1243, 0.0589, 0.8445], ["Tb", 0.1149, 0.1848, 0.9362], ["Tb", 0.8463, 0.8424, 0.9269], ["Tb", 0.159, 0.2851, 0.8314], ["O", 0.2024, 0.5066, 0.8149], ["O", 0.8001, 0.3016, 0.7968], ["O", 0.7051, 0.2351, 0.6776], ["O", 0.1256, 0.8013, 0.7246]]}, "definitions": "The barrier for holes is the channel's valence edge less the insulator's, and that for electrons is the insulator's conduction edge less the channel's. By our own rule, the glass's valence edge passes over one filled level for every 20 anions, which in oxides usually puts it 0.2 to 0.7 eV under the highest, and with nitrogen can put it further. Its conduction edge passes over up to as many empty levels that are spread over fewer than ten atoms.", "run_times": ["r²SCAN and HSE06 on the channel's crystal in our DFT code (8 atoms): 8 s on 16 vCPUs (Intel Xeon).", "melt, quench and vibrations of the glass with PET-MAD, 6 runs (100 atoms): 1,042 to 1,573 s each on 4 vCPUs (AMD EPYC, Intel Xeon).", "r²SCAN relaxation of the glass in our DFT code, 6 runs (100 atoms): 205 to 774 s each on 16 vCPUs (Intel Xeon).", "levels of the glass in our DFT code, once with HSE06 and twice with dielectric-dependent PBE0, 6 runs (100 atoms): 378 to 716 s each on 16 vCPUs (Intel Xeon).", "melt and quench of the insulator on the channel with PET-MAD, 10 runs (275 atoms): 1,045 to 3,206 s each on 16 vCPUs (AMD EPYC, Intel Xeon).", "r²SCAN relaxation of the stack in our DFT code, 10 runs (371 atoms): 360 to 822 s each on 16 vCPUs (Intel Xeon)."]}